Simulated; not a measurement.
{"formula": "CuInTeS", "space_group": "Cc", "property": "second-order optical susceptibility", "method": {"name": "r²SCAN perturbation theory to third order, for the electrons at low frequency with the ions held, on the structure from r²SCAN+rVV10", "program": "The DFT code, with our own scripts for the figures over directions", "known_error": "The error of these figures isn't known, since our tests against measurement counted no such run."}, "notes": ["The response has local fields but no excitons, and keeps r²SCAN's own gap, which is about 0.5 eV on its k-mesh, though a mesh can miss the band edges.", "Copper's filled 3d levels lie too high in r²SCAN, which often makes the gap far too narrow, so the electrons' response may be several times too large.", "The values leave out spin–orbit coupling.", "The remaining notes are on the crystal's structure and ground state.", "r²SCAN+rVV10 puts Cu's and Ag's filled d levels too high, so such a compound's gap is typically 0.6 to 1.1 eV too narrow, and can close."], "caution": "Some of these results are doubtful; see the notes after them.", "values": {"powder_d_pm_per_V": null, "largest_d_with_pump_and_harmonic_polarised_alike_pm_per_V": null}, "structure": {"cell": {"a": 8.259, "b": 8.261, "c": 7.165, "beta": 125.06}, "sites": [["Cu", "4a", 0, 0.0969, 0], ["In", "4a", 0.0433, 0.3608, 0.5004], ["Te", "4a", 0.379, 0.1437, 0.2488], ["S", "4a", 0.4136, 0.3882, 0.7514]], "relaxed_in": "r²SCAN+rVV10", "starting_structure": "a calculated one from the Open Quantum Materials Database"}, "ground_state": {"method": "r²SCAN+rVV10", "program": "dft", "energy_above_hull_meV_per_atom": 23, "magnetic_order": "none"}, "notes_on_the_results": {"notes": ["This run failed a check, so its figures are only in these notes, as calculated, and aren't given as values. In r²SCAN+rVV10 the least direct gap is only 0.47 eV, under our limit of 0.7 eV, below which a response of third order depends strongly on the gap, and may not be converged.", "d = χ⁽²⁾/2 in pm/V, with x along a, y along b and z normal to both: d₃₂ = −92.9, d₃₁ = +73.0, d₁₃ = −35.3, d₁₂ = +23.8, d₁₁ = −10.5, d₃₃ = +2.24, and symmetry gives the rest.", "Kurtz and Perry's root mean square over orientations, as for a powder, is 75.5 pm/V. With the pump and its harmonic polarised alike, d reaches 121 pm/V, at θ = 50° from z and φ = 180° from x.", "The electrons' refractive index at low frequency is 3.175 for light polarised at θ = 48° from z and φ = 180° from x; 3.251 along b; 3.314 at θ = 42° from z and φ = 0° from x (x lies along a, and z is normal to a and b). Miller's ratio, the powder's d over the cube of the mean susceptibility of 9.54, is 0.087 pm/V. The run bounds its own numerical error at 0.69 pm/V in an entry of d."]}, "run_times": {"this_property": ["r²SCAN DFPT Raman tensors and χ⁽²⁾ with their ground state (8 atoms, 4×4×4 k-mesh, 567-point k-mesh for the density and further k-points of its own for the field's response): 28 min on 16 vCPUs (AMD EPYC)."]}}